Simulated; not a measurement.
{"formula": "CuAs2O4", "space_group": "P4_2/mbc", "property": "the elastic constants, and the bulk, shear and Young's moduli", "method": {"name": "small strains, starting from the crystal as relaxed in rev-vdW-DF2", "program": "VASP 6.6.1", "run_in": "rev-vdW-DF2", "as_run": ["VASP strained the relaxed crystal, in rev-vdW-DF2."], "by_quantity": ["bulk modulus: rev-vdW-DF2, Hill's mean"], "in_general": "The cell is strained slightly along each independent direction, its atoms are relaxed, and the elastic constants are read from the stresses, in the ground state's own method and magnetic order. The moduli are Hill's means for a dense polycrystal at 0 K. They say how a perfect crystal gives at first, and nothing of when it yields or breaks. Our DFT code, VASP or ABINIT gives the forces and stresses, and our own scripts fit the constants to them. Outside our DFT code they also relax the atoms, and they correct VASP's stress for its cutoff."}, "notes": ["VASP strained the relaxed crystal, in rev-vdW-DF2."], "caution": "Some of these results are doubtful; see the notes after them.", "values": {"bulk_modulus_in_GPa": 32, "shear_modulus_in_GPa": 12, "Young's_modulus_in_GPa": 32}, "structure": {"cell": {"a": 8.693, "c": 5.601}, "sites": [["Cu", "4d", 0, 0.5, 0.25], ["As", "8h", 0.1584, 0.2027, 0], ["O", "8g", 0.2032, 0.7032, 0.25], ["O", "8h", 0.1254, 0.4061, 0]], "relaxed_in": "rev-vdW-DF2", "starting_structure": "a measured one from the Crystallography Open Database"}, "notes_on_the_results": {"notes": ["Elastic constants in GPa (atoms relaxed under strains of about 1%, x along a and y in the plane of a and b): C₁₁ = 31.5, C₁₂ = 26.4, C₁₃ = 16.9, C₃₃ = 139, C₄₄ = 8.1, C₆₆ = 22.5.", "A polycrystal, by Hill's mean: bulk modulus 31.9 GPa, shear modulus 12.1 GPa, Young's modulus 32.2 GPa, Poisson's ratio 0.33. The crystal is so anisotropic that the mean is only a rough guide, since Reuss's and Voigt's bounds put the shear modulus between 7.0 and 17.2 GPa."]}, "run_times": {"this_calculation": ["The learned potential PET-OMat, finite-difference Hessian to precondition DFT's relaxation, 5 runs (28 atoms): 12 to 14 s each on 4 vCPUs (AMD EPYC), summing to 66 s.", "VASP, rev-vdW-DF2 relaxation in a fixed cell for the elastic constants, 5 runs (28 atoms, 128 k-points, spin-polarised): from 11 min (2 steps) to 54 min (4 steps) on 32 vCPUs, summing to 2.9 h.", "VASP, rev-vdW-DF2 single point for the elastic constants (28 atoms, 128 k-points, spin-polarised): 9.1 min on 32 vCPUs (AMD EPYC).", "Together these used 99 vCPU-hours."]}}